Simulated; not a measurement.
{"formula": "V2Cr4Zn3C3", "space_group": "C2/c", "property": "orbital make-up of the electronic states", "method": {"name": "r²SCAN, with Löwdin's projections of the states", "program": "our DFT code", "known_error": "In our tests on 61 crystals, our DFT code and VASP agreed within 0.05 eV on a centre and 1 point on a share nine times in ten, but another choice of orbitals often changes a share by 10 to 60% of itself, and typically moves a centre by 0.1 eV, or by 0.3 for an early metal's d and 0.7 for a metal's p."}, "notes": ["Our DFT code projects the states on free atoms' orbitals, made orthogonal by Löwdin's method, and our own script averages over energy, so counts and shares are approximate.", "A shell's centre is the mean energy of the middle 80% of its filled states, over all its element's atoms, and its marks are the means around their 10% and 90% points. Its count includes its share of the bonds, so a formally empty shell has one too.", "In our tests against measurement (in arXiv:1505.05245 and arXiv:2007.11150), r²SCAN put the d states of Zn and Cd 1.6 to 3.2 eV too high.", "Energies are from the Fermi level, and states are counted down to −17 eV. A shell may have gaps between its marks, so its centre is a mean and needn't be a level. Weight in a distant band can pull a mark far out, and the centre too.", "Densities of states are of both spins, and are converged to about 5%, except beside narrow peaks and in dips. Those at the Fermi level are averaged over about 0.1 eV, so beside a steep edge they take in its tail.", "The rest of the states lies in shells that aren't named, such as most elements' outer s, or in no orbital, as between the atoms. Most metals' empty p shells aren't projected on, so their neighbours' counts and shares take in part of that weight.", "The remaining notes are on the crystal's structure and ground state.", "r²SCAN puts the magnetic metals Cr, Fe and Co too low in energy beside many of their compounds, so one that has been made can seem unstable, most of all where that element is among its competing phases.", "r²SCAN can give a metal moments that are too large, or that the real one lacks, and can choose the wrong order."], "structure": {"cell": {"a": 8.644, "b": 4.993, "c": 13.116, "beta": 102.74}, "sites": [["V", "8f", 0.0547, 0.0837, 0.9121], ["Cr", "8f", 0.1102, 0.4165, 0.082], ["Cr", "8f", 0.2231, 0.4158, 0.418], ["Zn", "4e", 0, 0.5634, 0.25], ["Zn", "8f", 0.1758, 0.0925, 0.2495], ["C", "4c", 0.25, 0.25, 0], ["C", "8f", 0.0828, 0.2488, 0.5]], "relaxed_in": "r²SCAN", "starting_structure": "a calculated one from the Open Quantum Materials Database"}, "values": {"filled_shells": {"V 3d": {"electrons_per_atom": 3.9, "centre_eV": -2.63, "lower_mark_eV": -6.6, "upper_mark_eV": -0.6}, "Cr 3d": {"electrons_per_atom": 5.2, "centre_eV": -2.63, "lower_mark_eV": -6.5, "upper_mark_eV": -0.6}, "Zn 3d": {"electrons_per_atom": 10.0, "centre_eV": -7.28, "lower_mark_eV": -7.6, "upper_mark_eV": -6.9}, "C 2p": {"electrons_per_atom": 3.3, "centre_eV": -4.95, "lower_mark_eV": -6.6, "upper_mark_eV": -3.1}}, "states_at_the_fermi_level_per_eV_per_atom": 0.53, "mean_states_per_eV_per_atom_in_ranges_from_the_fermi_level": {"−1.5 to 0 eV": 0.6, "−0.3 to 0 eV": 0.5, "0 to 0.3 eV": 0.66, "0 to 1.5 eV": 0.84}, "shares_at_the_fermi_level_percent": {"Cr 3d": 59, "V 3d": 29, "C 2p": 3, "Zn 3d": 1, "the rest": 7}, "states_at_the_fermi_level_per_eV_per_atom_of_its_element": {"V 3d": 0.94, "Cr 3d": 0.94, "Zn 3d": 0.016, "C 2p": 0.073}}, "ground_state": {"method": "r²SCAN", "program": "our DFT code", "energy_above_hull_meV_per_atom": 116, "magnetic_order": "antiferromagnetic"}, "notes_on_the_results": {"notes": ["Within 1.5 eV of the Fermi level the density of states, per eV and atom and averaged over about 0.1 eV, is highest (1.29) at +1.00 eV. It stays above half of that from +0.18 to +1.33 eV. Within 1.5 eV of the Fermi level it is lowest (0.14) at −0.40 eV."]}, "run_times": {"this_property": ["Our DFT code, r²SCAN single point with density of states (24 atoms, 9×9×9 k-mesh, 16×16×16 k-mesh for the density of states, spin-polarised): 45 min on 16 vCPUs (Intel Xeon)."]}}